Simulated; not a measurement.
{"formula": "TaPd2Pt", "space_group": "I4/mmm", "property": "optical response and colour of a metal", "method": {"name": "r²SCAN", "program": "dft", "known_error": "In our tests on 21 metals, its reflectance near 633 nm missed the measured one by 4 percentage points in the median, but by 19 to 28 in copper, TiN and AuAl₂, and in an earlier test by 38 in VN."}, "notes": ["The spectrum is that of independent particles, without local fields or spin–orbit coupling. The free electrons' damping isn't calculated, but taken as 0.1 eV. The transitions between bands are smeared by 0.1 eV, and their lifetimes, which would smooth peaks and dips, are left out.", "A reflectance is a flat surface's at normal incidence, and the colour is that of its mirror reflection in daylight. They and ε are means over polarisations. The film is free-standing and has that mean ε, and the sunlight is AM1.5G. The sphere is far smaller than the wavelength, and a value for a range is a mean over photon energy.", "The lowest plasmon is taken as the first energy at which ε₁ rises through zero with an ε₂ under 2, or under 5 if that zero is sharp. The strongest peak of energy loss can lie far higher. Over 8 eV ε₁ often grazes zero, so the plasmon can be many eV wide, and another zero could have counted. Its energy hasn't been tested against measurement."], "structure": {"cell": {"a": 3.885, "c": 8.128}, "sites": [["Ta", "2a", 0, 0, 0], ["Pd", "4d", 0, 0.5, 0.25], ["Pt", "2b", 0, 0, 0.5]], "relaxed_in": "r²SCAN", "starting_structure": "a calculated one, made by putting other elements into a structure from the Materials Project or the Crystallography Open Database and relaxing it with the learned potential PET-OMat"}, "values": {"unscreened_plasma_energy_of_free_electrons_eV": 4.58, "least_unscreened_plasma_energy_over_polarisations_eV": 4.13, "polarisation_of_plasmon_and_onset": "across c", "lowest_plasmon_eV": 22.35, "interband_onset_eV": null, "reflectance_percent": {"450 nm": 57, "550 nm": 53, "633 nm": 52, "650 nm": 51}, "permittivity_at_633_nm": {"ε1": 21, "ε2": 23}, "interband_ε2": {"0.5 eV": 3.7, "0.75 eV": 14, "1 eV": 15, "1.25 eV": 16, "1.5 eV": 16, "2 eV": 24, "3 eV": 38, "5 eV": 9.3}, "colour_CIELAB": {"L*": 78, "a*": 1, "b*": -4, "C*": 4}, "sunlight_absorbed_by_an_opaque_piece_percent": 47, "daylight_through_a_10_nm_film_percent": 15, "width_of_hyperbolic_range_eV": 0.0, "absorption_of_a_small_sphere_in_water_um2_per_um3": {"400 to 700 nm": 5.9, "700 to 1350 nm": 3.7}, "mean_interband_ε2_from_800_to_2500_nm": 14}, "ground_state": {"method": "r²SCAN", "program": "dft", "energy_above_hull_meV_per_atom": 26, "magnetic_order": "none"}, "notes_on_the_results": {"notes": ["The free electrons' plasma energy is 4.58 eV (4.8 across c and 4.1 along c). The plasmon is given for light polarised across c, where the crystal conducts best. That polarisation's ε₁ first rises through zero at 0.85 eV, but with an ε₂ of 18 that is too damped to count as a plasmon. The lowest zero that is sharp, or has little loss, is the plasmon at 22.35 eV.", "Up to 8 eV, the mean ε₂ of the transitions between bands has a local peak of 38 at 3.0 eV. For light polarised across c, the ε₂ of the transitions between bands is already over 1 at 0.3 eV, the lowest energy that is looked at, so no onset is given. A clear window, in which it stays under 1 just above the plasmon, is looked for only where the plasmon lies under 5 eV.", "At 633 nm, depending on the polarisation, it reflects 53% across c and 50% along c, a contrast of 3 points.", "Between 0.5 and 5 eV, a small sphere of it in water absorbs with its most prominent peak at 0.88 eV, where its cross-section for each volume is 4.3 μm² per μm³ and ε is 1.7 + 18i for the polarisation that absorbs most. By 5 eV that cross-section has risen further, to 50. The sphere's plasmon needs ε₁ near −3.5 and a small ε₂.", "From 3.10 eV to 3.52 eV, ε₁ is negative for one polarisation and positive for another, and that is the widest of several such stretches. But to count as hyperbolic it has to be larger in size than ε₂ in both, and no such range is 0.05 eV wide. Within that stretch it comes nearest at 3.32 eV, where ε is −4.3 + 32i across c and 4.1 + 31i along c.", "The remaining notes are on the crystal's structure and ground state.", "The crystal lies 26 meV per atom above another structure of this formula, one built by analogy with a form of TaNi₂Pt, in space group I-4m2."]}, "run_times": {"this_property": ["r²SCAN single point with independent-particle optics (4 atoms, 972 k-points, 486-point k-mesh for the optics, 75 bands, k·p interpolation between the k-points): 44 s on 4 vCPUs (AMD EPYC)."]}}